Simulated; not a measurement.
{"material": "amorphous C₄₆Si₃₅B₁₁H₈ at 2.698 g/cm³", "nominal_atomic_percent": {"B": 11.0, "C": 46.0, "H": 8.0, "Si": 35.0}, "how_its_cells_were_made": "Learned potentials (NEPs) cooled 6 melts of about 106 atoms (starting temperature 3700 to 4000 K) at 8.2 to 33 K/ps, at the stated density. Of several coolings of each, the amorphous one of lowest energy was annealed by the learned potential PET-MAD. The amorphous ones were 5 from the NEP fitted to PBEsol. VASP, in r²SCAN+rVV10 without spin, then relaxed each glass's atoms at 0 K. Springs hindered gas molecules from forming while it was hot. The density is an input. So fast a quench leaves far more dangling bonds than a real film has, and the composition may really crystallise or unmix.", "remarks": ["Some of these results are doubtful; see the notes after them."], "cell": "Number 4 of 5. One cell's values scatter about the glass's.", "atoms_in_the_cell": {"B": 11, "C": 48, "H": 9, "Si": 37}, "structure": {"method": "A learned potential's quench, last relaxed in r²SCAN+rVV10 by our DFT code.", "cubic_cell_side_angstrom": 10.238, "positions_angstrom": {"B": [[10.11, 1.0, 6.21], [9.69, 0.49, 4.46], [0.58, 4.63, 8.7], [4.42, 2.51, 0.62], [2.0, 1.38, 6.12], [8.49, 3.87, 1.39], [7.01, 3.22, 3.19], [9.29, 9.27, 6.98], [4.92, 0.25, 4.32], [2.25, 3.16, 4.17], [5.34, 4.05, 1.08]], "C": [[9.86, 0.3, 7.71], [7.33, 9.99, 0.29], [5.23, 9.23, 8.17], [3.82, 0.79, 3.28], [8.26, 2.58, 2.33], [1.67, 1.67, 9.37], [3.1, 4.23, 3.44], [1.95, 5.38, 7.99], [9.68, 0.78, 0.44], [3.79, 3.92, 0.47], [9.19, 5.11, 2.15], [9.2, 1.8, 5.22], [5.69, 6.97, 6.53], [9.59, 4.81, 3.62], [1.64, 0.11, 1.72], [5.66, 9.1, 4.04], [6.87, 3.11, 4.68], [10.23, 3.73, 7.38], [9.54, 7.97, 1.22], [6.46, 7.15, 1.36], [7.81, 2.32, 5.64], [1.04, 0.23, 5.14], [7.77, 9.41, 6.42], [6.88, 1.53, 8.45], [6.26, 4.37, 10.12], [2.49, 2.83, 5.67], [7.31, 7.27, 9.05], [10.02, 5.92, 9.29], [4.12, 6.57, 9.26], [1.15, 2.54, 3.26], [1.92, 6.22, 1.32], [6.07, 4.37, 2.51], [7.69, 4.61, 0.27], [5.13, 0.97, 5.77], [1.18, 3.11, 1.82], [1.09, 7.54, 3.99], [4.3, 6.66, 3.65], [2.69, 0.68, 7.32], [4.3, 1.06, 0.03], [5.66, 3.94, 5.27], [4.37, 3.25, 8.0], [8.88, 9.93, 3.42], [3.7, 8.41, 1.62], [0.09, 8.06, 6.82], [8.18, 7.35, 3.99], [1.55, 8.57, 9.45], [7.35, 4.58, 7.7], [3.32, 8.37, 6.18]], "H": [[0.96, 2.25, 8.8], [5.41, 2.59, 1.39], [2.65, 5.07, 4.02], [0.32, 2.69, 7.39], [9.64, 5.88, 5.75], [0.86, 3.88, 9.6], [9.8, 7.29, 6.26], [4.03, 1.87, 3.2], [0.26, 3.64, 1.59]], "Si": [[8.3, 5.75, 4.68], [0.44, 9.33, 0.65], [7.49, 8.94, 4.53], [8.52, 3.54, 6.88], [1.85, 0.8, 3.43], [5.83, 0.25, 9.49], [0.6, 5.76, 4.64], [9.55, 8.16, 3.1], [2.63, 7.23, 2.8], [3.49, 4.78, 8.92], [8.53, 0.74, 9.2], [4.3, 7.59, 7.71], [6.87, 0.92, 6.6], [7.73, 8.19, 0.44], [1.02, 1.62, 0.79], [9.62, 2.89, 3.67], [5.24, 7.89, 2.55], [8.36, 0.74, 1.77], [2.5, 4.42, 1.66], [1.51, 4.39, 6.46], [4.14, 9.98, 6.81], [0.85, 7.11, 8.34], [5.84, 6.38, 9.95], [0.02, 6.24, 0.92], [4.82, 4.83, 3.76], [6.18, 3.35, 8.58], [1.48, 8.59, 5.58], [6.72, 8.22, 7.51], [4.39, 2.8, 6.15], [8.25, 5.64, 9.05], [6.51, 5.33, 6.22], [3.36, 1.79, 8.75], [4.72, 7.72, 5.09], [7.36, 5.64, 1.93], [2.89, 7.48, 0.18], [1.38, 0.01, 8.47], [3.49, 0.0, 1.54]]}}, "density": {"method": "It's an input.", "g_per_cm3": 2.7}, "pressure": {"method": "The static pressure at that density, in r²SCAN+rVV10 by our DFT code.", "known_error": "It was within 1.5 GPa of VASP's in 19 films. It depends on the quench, and isn't a prediction of a deposited film's stress.", "gpa": -4.9}, "thermal_conductivity": {"method": "Calculated by the harmonic theory of Allen and Feldman, in r²SCAN+rVV10 without spin, by our plane-wave PAW DFT code. That relaxed the cell's atoms again at its volume, to 0.003 eV/Å, and found its force constants by perturbation theory, at 500 eV and the k-point (¼, ¼, ¼). They were interpolated to 4×4×4 wavevectors. The long-ranged forces of the Born charges are left out in this cell, where the filled and empty levels at that k-point, which may be a defect's, lie within 0.5 eV, and the levels there are smeared by 0.05 eV. A mode's diffusivity sums its couplings to the others by the heat flux, and we gave that sum's delta function a Gaussian's standard deviation of 1.9 meV, which is four spacings of the lower half of the modes. The modes have Bose–Einstein statistics, and the structure is frozen at every temperature. Anharmonicity, the long free paths of sound waves, any electrons' heat and a film's interfaces are left out.", "known_error": "It failed its check, and can read far too low. For 17 films of silicon nitride, silicon and carbon at room temperature, it gave a median 0.7 of the measured value, and 0.4 to 1.0 for eight in ten. It told them apart no better than one constant does. Hydrogenated silicon came out at a third of the measured value, and a bulk diamond-like carbon at under a tenth. Three carbon films read 0.8 to 1.5 at room temperature, and 0.4 to 0.9 at 100 K.", "cautions": ["Some of these results are doubtful; see the notes after them."], "at_300_k_w_per_m_k": 1.38, "along_x_y_and_z_at_300_k_w_per_m_k": [1.4, 1.3, 1.44], "by_temperature_w_per_m_k": {"100 K": 0.535, "150 K": 0.86, "200 K": 1.1, "250 K": 1.26, "300 K": 1.38, "400 K": 1.52, "500 K": 1.61, "600 K": 1.65}, "notes_on_the_results": {"cautions": ["In this cell, halving or doubling the Gaussian changes the value at 300 K by 15%.", "In this cell, halving or doubling the Gaussian changes the value at 100 K by 32%."]}}, "notes_on_the_results": {"remarks": ["1 of the 6 melts ended with crystallites or stacked layers, and is left out."]}, "run_times": ["r²SCAN+rVV10 relaxation, perturbation theory and Allen–Feldman sums in our DFT code (105 atoms): 427 s on 16 vCPUs (AMD EPYC)."]}